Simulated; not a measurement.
{"formula": "V4Pt5Au", "space_group": "P4/mmm", "property": "altermagnetism and spin splitting", "method": {"name": "r²SCAN", "program": "dft", "known_error": "Its classing of a given order agreed with a second analysis for all 137 antiferromagnets in our tests, so it is as sure as the calculated order and structure."}, "notes": ["In the calculated order, spins are opposed in all of the V1–V1 pairs at 2.73 Å and in all of the V2–V2 pairs at 2.73 Å. An element's sites are numbered as they come in the structure. The real crystal's pattern can be another.", "The values leave out spin–orbit coupling."], "caution": "The crystal's structure or ground state is in some doubt; see the notes after the results.", "structure": {"cell": {"a": 2.728, "c": 19.7}, "sites": [["V", "2g", 0, 0, 0.098], ["V", "2g", 0, 0, 0.2937], ["Pt", "1c", 0.5, 0.5, 0], ["Pt", "2h", 0.5, 0.5, 0.1958], ["Pt", "2h", 0.5, 0.5, 0.3852], ["Au", "1b", 0, 0, 0.5]], "relaxed_in": "r²SCAN", "starting_structure": "a calculated one from the Alexandria database"}, "values": {"is_altermagnet": false, "largest_spin_moment_within_a_sphere_μB": 1.17}, "ground_state": {"method": "r²SCAN", "program": "dft", "energy_above_hull_meV_per_atom": 49, "magnetic_order": "antiferromagnetic"}, "notes_on_the_results": {"notes": ["It isn't an altermagnet, since a translation takes one spin's atoms to the other's, which makes the two spins' bands the same at every k-point. None of the orders that were searched is one.", "The remaining notes are on the crystal's structure and ground state.", "Only some starts reach its moments, and DFT often gives such a metal moments that the real one lacks, so this one's may not be real."]}}